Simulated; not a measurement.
{"formula": "LaIr2Sn2", "space_group": "I4/mmm", "property": "electric field gradients and quadrupole couplings", "method": {"name": "r²SCAN", "program": "dft", "known_error": "These runs use's own PAW data, which differ from the ground state's."}, "notes": ["The gradients are for atoms at rest. Vzz is the tensor's principal value of largest size. A coupling is the size of eQVzz/h, for the isotope's tabulated quadrupole moment Q (Stone, IAEA, INDC(NDS)-0833, 2021).", "Spin–orbit coupling is left out, which can move the gradients at and beside Ir and Sn. In our tests it moved some heavy elements' by next to nothing, and Bi's in Bi₂Se₃ by over half."], "caution": "Some of these results are doubtful; see the notes after them.", "structure": {"cell": {"a": 4.486, "c": 10.983}, "sites": [["La", "2a", 0, 0, 0], ["Ir", "4e", 0, 0, 0.386], ["Sn", "4d", 0, 0.5, 0.25]], "relaxed_in": "r²SCAN", "starting_structure": "a calculated one from the Alexandria database"}, "values": {"sites": {"La": {"Vzz_1e21_V_per_m2": 15.9, "asymmetry": 0.0, "isotope": "139La", "quadrupole_coupling_size_MHz": 79.1, "highest_NQR_line_MHz": 16.9}, "Ir": {"Vzz_1e21_V_per_m2": -6.38, "asymmetry": 0.0, "Vzz_axis": "along c (towards a neighbouring Ir)", "isotope": "191Ir", "quadrupole_coupling_size_MHz": 126, "highest_NQR_line_MHz": 62.9}, "Sn": {"Vzz_1e21_V_per_m2": -5.07, "asymmetry": 0.0}}}, "ground_state": {"method": "r²SCAN", "program": "dft", "energy_above_hull_meV_per_atom": 65, "magnetic_order": "none"}, "notes_on_the_results": {"notes": ["At Ir, a coarser mesh of k-points changes the gradient by 6%.", "By Löwdin's projections in the DFT code, Ir's d orbitals hold 8.12 electrons, and dxy + dx²−y² − (dxz + dyz)/2 − dz² is +0.08, with z along the axis of Vzz. These counts move charge from anions to cations, so they compare only between sites with like neighbours, and to about 0.03 electron. A positive imbalance makes Vzz more positive, but uneven p orbitals, which aren't counted, often outweigh it.", "The gradient at Ir is less sure than the known error says.", "At La and Sn, a coarser mesh of k-points may change the gradient by up to a quarter, or by 0.04 × 10²¹ V/m² where it is small.", "The remaining notes are on the crystal's structure and ground state.", "The crystal lies 65 meV per atom above another structure of this formula, one built by analogy with a form of LaIr₂Ge₂, in space group P4/nmm."]}, "run_times": {"this_property": ["r²SCAN single point with electric field gradients (5 atoms, 3,888 k-points): 86 s on 4 vCPUs (Intel Xeon).", "r²SCAN single point with electric field gradients on a coarser k-mesh as a check (5 atoms, 1,600 k-points): 15 s on 4 vCPUs (Intel Xeon).", "r²SCAN single point (5 atoms, 864 k-points): 37 s on 4 vCPUs (Intel Xeon).", "Together these used 9.2 vCPU-minutes."]}}